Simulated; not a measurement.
{"formula": "Cd2GeO4", "space_group": "Pnma", "property": "relaxed structure and ground state", "method": {"name": "revPBE+D3", "program": "dft", "in_general": "The crystal is relaxed with density functional theory in a plane-wave PAW code, using revPBE+D3, with spin. That is revPBE, a GGA functional, with the D3(BJ) correction for dispersion forces. DFT starts from a learned potential's guess (PET-MAD or PET-OMat) where that lies near the starting structure, and from the starting structure too where the guess goes far. A few collinear magnetic orders are tried wherever a moment survives, and the relaxation keeps the starting symmetry unless such an order lowers it. All this is at 0 K, for perfectly ordered crystals, without zero-point energy, spin–orbit coupling or a Hubbard U."}, "values": {"volume_Å3_per_atom": 14.04, "density_g_per_cm3": 6.11, "formation_energy_eV_per_atom": -1.326, "band_gap_eV": 1.24, "least_direct_gap_eV": 1.24, "magnetic_order": "none"}, "structure": {"cell": {"a": 11.247, "b": 6.646, "c": 5.26}, "sites": [["Cd", "4a", 0, 0, 0], ["Cd", "4c", 0.2188, 0.25, 0.4871], ["Ge", "4c", 0.401, 0.25, 0.9323], ["O", "4c", 0.0476, 0.25, 0.7118], ["O", "4c", 0.4034, 0.25, 0.267], ["O", "8d", 0.1662, 0.5381, 0.278]], "relaxed_in": "revPBE+D3", "starting_structure": "a measured one from the Crystallography Open Database", "before_relaxation": {"space_group": "Pnma", "cell": {"a": 11.12, "b": 6.57, "c": 5.19}, "sites": [["Cd", "4a", 0, 0, 0], ["Cd", "4c", 0.221, 0.25, 0.478], ["Ge", "4c", 0.4, 0.25, 0.93], ["O", "4c", 0.041, 0.25, 0.706], ["O", "4c", 0.4, 0.25, 0.254], ["O", "8d", 0.164, 0.528, 0.276]]}}, "measured": ["Measured at an unlisted temperature: a = 11.120 Å, b = 6.570 Å and c = 5.190 Å (Kristallografiya 17, 217, 1972; COD 1525661). The relaxed volume is 3.7% larger. In the measured cell, the relaxed fractional coordinates put every atom within 0.08 Å of its measured place."], "notes_on_the_results": {"notes": ["Relaxed Cd₂GeO₄: space group Pnma, 28 atoms in the primitive cell, 14.04 Å³ per atom, 6.11 g/cm³", "Neighbours: Cd1 has 6 O (2 at 2.31, 2 at 2.33 and 2 at 2.39 Å) [CdO₆ octahedron, angles 73 to 107°]. Cd2 has 6 O at 2.26 to 2.45 Å [CdO₆ octahedron, angles 70 to 114°]. Ge has 4 O (1 at 1.76, 2 at 1.79 and 1 at 1.81 Å) [GeO₄ tetrahedron, angles 101 to 117°]. O1 has 1 Ge at 1.81 Å and 3 Cd (1 at 2.26 and 2 at 2.31 Å). O2 has 1 Ge at 1.76 Å and 3 Cd (2 at 2.33 and 1 at 2.38 Å). O3 has 1 Ge at 1.79 Å and 3 Cd (1 at 2.29, 1 at 2.39 and 1 at 2.45 Å). The shortest Cd–Ge distance is 3.03 Å and Cd–Cd 3.32 Å.", "Formation energy: −1.326 eV per atom, from hcp Cd (space group P6_3/mmc), Ge (space group Fd-3m) and O₂ molecules.", "Magnetism: no moments survive from a start with parallel spins.", "Band gap (revPBE+D3): 1.24 eV, direct, at Γ."]}, "run_times": {"this_calculation": ["The learned potential PET-MAD, first guess at the structure, which DFT may not use (28 atoms): 11 s on 4 vCPUs (AMD EPYC).", "revPBE+D3 single point, 2 runs (28 atoms): 16 s (108 k-points) and 37 s (24 k-points, spin-polarised) on 4 vCPUs.", "revPBE+D3 relaxation (28 atoms, 24 k-points, 5 steps): 15 s on 4 vCPUs (AMD EPYC).", "revPBE+D3 single point with band energies (28 atoms, 24 k-points, bands at 63 k-points): 9 s on 16 vCPUs (AMD EPYC).", "revPBE+D3 single point with band energies, 2 runs (28 atoms, 24 k-points): 18 s (bands at 6 k-points) and 27 s (bands at 21 k-points) on 4 vCPUs (Intel Xeon).", "s-dftd3, D3 dispersion energies at several volumes (28 atoms): 1 s on 4 vCPUs (AMD EPYC).", "Together these used 11 vCPU-minutes."]}}